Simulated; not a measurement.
{"formula": "Ag4TiTe4", "space_group": "I-42m", "property": "piezoelectric response", "method": {"name": "r²SCAN+rVV10, from the Berry phases and stresses of strained cells, the Born charges and the vibrations at Γ, at 0 K, with the response to a field in r²SCAN", "program": "dft", "known_error": "In our tests of r²SCAN on three crystals like wurtzite, d₃₃ was 2 to 20% from the measured one, and a soft crystal's coefficients, or those whose electrons' and atoms' parts largely cancel, can be much further off."}, "notes": ["The coefficients are the independent ones of one domain, in Voigt's notation, with x along a and y in the plane of a and b. e is for a held strain, and d for a free crystal. Both change sign in the inverted crystal.", "The values leave out spin–orbit coupling.", "The remaining notes are on the crystal's structure and ground state.", "r²SCAN+rVV10 puts Cu's and Ag's filled d levels too high, so such a compound's gap is typically 0.6 to 1.1 eV too narrow, and can close.", "With spin–orbit coupling a gap in r²SCAN+rVV10 is usually too narrow, so it needn't be nearer the real one than the gap without."], "structure": {"cell": {"a": 6.408, "c": 12.61}, "sites": [["Ag", "4c", 0, 0.5, 0], ["Ag", "4e", 0, 0, 0.2505], ["Ti", "2a", 0, 0, 0], ["Te", "8i", 0.2428, 0.2428, 0.1226]], "relaxed_in": "r²SCAN+rVV10", "starting_structure": "a calculated one, made by putting other elements into a structure from the Materials Project or the Crystallography Open Database and relaxing it with the learned potential PET-OMat"}, "values": {"largest_longitudinal_e_C_per_m2": 0.2, "largest_longitudinal_d_pC_per_N": 8.6, "largest_shear_d_pC_per_N": 19.7, "size_of_hydrostatic_d_pC_per_N": 0.0, "largest_longitudinal_g_mV_m_per_N": 87.7, "largest_thickness_coupling_k2_percent": 0.7, "largest_shear_thickness_coupling_k2_percent": 4.3, "largest_clamped_film_e31f_C_per_m2": 0.28, "largest_harvesting_figure_GPa": 0.8, "e_C_per_m2": {"e14": -0.21, "e36": -0.1}, "d_pC_per_N": {"d14": -19.7, "d36": -5.0}, "elastic_constants_GPa": {"C11": 60.2, "C12": 36.3, "C13": 39.1, "C33": 59.2, "C44": 10.8, "C66": 20.0}}, "ground_state": {"method": "r²SCAN+rVV10", "program": "dft", "energy_above_hull_meV_per_atom": 52, "magnetic_order": "none"}, "notes_on_the_results": {"notes": ["The longitudinal e is largest in size along (x, y, z) = (0.58, 0.58, 0.58), at −0.20 C/m². Of that, −0.03 comes from the electrons with the atoms held, and −0.17 from the atoms' shifts, to which the vibration at 119 cm⁻¹ (54% Ag, 33% Te and 14% Ti, by kinetic energy) gives −0.13.", "A plate's most nearly longitudinal thickness vibration has a coupling k² of up to 0.7%, with the plate's normal along (x, y, z) = (0.56, 0.56, 0.60). Along it, the static permittivity with the cell held is 10.7, and the stiffness against stretching is 64 GPa. A shear thickness vibration's k² is up to 4.3%, with the normal along the lattice's [110]. Its motion is along (x, y, z) = (0.00, 0.00, 1.00), with an e of 0.21 C/m² in size and a stiffness at zero field of 10.8 GPa. The static permittivity along that normal is 10.6.", "In a film that its substrate holds in the plane, the transverse coefficient e₃₁,f, which is the charge on its faces for a stretch in the plane, is up to 0.28 C/m² in size, with the film's normal along (x, y, z) = (0.51, 0.68, 0.53). With that normal, e₃₁,f is +0.28 C/m² for a stretch along (x, y, z) = (−0.57, −0.20, 0.80), against +0.16 for one across that. Of the +0.28, +0.06 comes from the electrons with the atoms held, and +0.22 from the atoms' shifts, to which the vibration at 119 cm⁻¹ (54% Ag, 33% Te and 14% Ti, by kinetic energy) gives +0.20. The harvesting figure e₃₁,f²/ε is up to 0.80 GPa, with the normal along (x, y, z) = (0.51, 0.68, 0.53), where the film's relative permittivity is 10.8.", "In size, the largest longitudinal d is 8.6 pC/N, along (x, y, z) = (0.58, 0.58, 0.58). The largest voltage coefficient g of a plate with electrodes on its faces, which is d over the free crystal's permittivity, both along its normal, is 87.7 mV m/N, along (x, y, z) = (0.58, 0.58, 0.58). The largest shear coefficient of any cut is 19.7 pC/N in size, with the field along a, and the shear in the plane normal to the field. The crystal isn't polar, so an equal pressure on all sides gives no polarisation."]}, "run_times": {"this_property": ["r²SCAN+rVV10 finite-difference Γ-point phonons with their ground state (9 atoms, 5×5×5 k-mesh): 2.2 min on 16 vCPUs (Intel Xeon).", "r²SCAN DFPT permittivity and Born charges with their ground state (9 atoms, 5×5×5 k-mesh, further k-points of its own for the field's response): 26 s on 16 vCPUs (AMD EPYC).", "r²SCAN+rVV10 single point with Berry-phase polarisation, 5 runs (9 atoms, 5×5×5 k-mesh): 27 to 49 s each on 4 vCPUs (Intel Xeon), summing to 3.3 min.", "Together these used 55 vCPU-minutes."]}}